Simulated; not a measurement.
{"formula": "Ca2HfS4", "space_group": "Cmmm", "property": "Seebeck coefficient against doping and temperature", "of": {"carriers": "electrons"}, "method": {"name": "Boltzmann equation at a constant relaxation time, on HSE06's bands with spin–orbit coupling, as our own script fitted them to its levels and r²SCAN's", "program": "The DFT code and BoltzTraP2 26.3.1", "known_error": "In our only tests with gaps over 1 eV in r²SCAN, on three oxides and TiCoSb, whose gaps reach 2.2 eV, it fell short of all 14 measured coefficients, typically by a third."}, "notes": ["BoltzTraP2 interpolated the bands from 171 k-points that symmetry leaves distinct, and misses further points near the edges by about 1 meV.", "Each mass is that of one parabolic band with as many electrons and the same conductivity or Seebeck coefficient.", "The values without an axis are for grains of all orientations side by side.", "While one sign of carrier conducts, the coefficient depends on how the relaxation time changes with energy, and not on its length. The second set of values has scattering in proportion to the density of states, which in doped crystals missed measurements by more, nearly always falling short, and sometimes had the wrong sign.", "Doping only moves the Fermi level in the static crystal's bands, which is crude at 10²¹ per cm³. Phonon drag and polarons are left out, and whether the crystal can be so doped or so heated isn't calculated.", "The remaining notes are on the crystal's structure and ground state.", "The gap in r²SCAN is typically 20 to 30% too narrow, by our tests."], "values": {"net_doping_per_cm3": [1e+18, 1e+19, 1e+20, 1e+21], "seebeck_coefficient_microvolt_per_K": {"300 K": [-468, -275, -122, -48], "600 K": [-587, -391, -210, -83], "900 K": [-657, -460, -270, -112]}, "seebeck_coefficient_with_scattering_by_density_of_states_microvolt_per_K": {"300 K": [-400, -209, -59, -14], "600 K": [-500, -304, -128, -43], "900 K": [-567, -370, -184, -65]}, "seebeck_coefficient_by_axis_microvolt_per_K": {"a": {"300 K": [-460, -267, -113, -20], "600 K": [-566, -370, -187, -50], "900 K": [-626, -428, -237, -81]}, "b": {"300 K": [-484, -294, -148, -38], "600 K": [-612, -415, -229, -80], "900 K": [-673, -476, -282, -116]}, "c": {"300 K": [-468, -275, -120, -54], "600 K": [-589, -392, -213, -89], "900 K": [-662, -464, -274, -116]}}, "conductivity_over_relaxation_time_1e18_per_ohm_m_s": {"300 K": [0.052, 0.52, 4.9, 39], "600 K": [0.048, 0.48, 4.6, 38], "900 K": [0.043, 0.43, 4.2, 36]}, "conductivity_over_relaxation_time_by_axis_1e18_per_ohm_m_s": {"a": {"300 K": [0.031, 0.3, 2.7, 14], "600 K": [0.025, 0.25, 2.3, 13], "900 K": [0.02, 0.2, 1.9, 12]}, "b": {"300 K": [0.014, 0.14, 1.5, 15], "600 K": [0.015, 0.15, 1.6, 14], "900 K": [0.015, 0.15, 1.5, 14]}, "c": {"300 K": [0.11, 1.1, 11, 88], "600 K": [0.1, 1.0, 9.9, 86], "900 K": [0.095, 0.94, 9.2, 82]}}, "fermi_level_above_the_conduction_band_bottom_eV": {"300 K": [-0.07, -0.01, 0.09, 0.29], "600 K": [-0.21, -0.09, 0.05, 0.28], "900 K": [-0.38, -0.2, -0.01, 0.26]}, "conductivity_mass_in_electron_masses": {"300 K": [0.54, 0.54, 0.57, 0.72], "600 K": [0.59, 0.59, 0.61, 0.75], "900 K": [0.65, 0.65, 0.67, 0.78]}, "seebeck_mass_in_electron_masses": {"300 K": [0.82, 0.84, 0.99, 1.6], "600 K": [1.0, 1.0, 1.1, 1.5], "900 K": [1.2, 1.2, 1.2, 1.4]}, "highest_power_factor_over_relaxation_time_1e10_W_per_m_K2_s": {"300 K": 8.8, "600 K": 28, "900 K": 47}, "doping_at_that_power_factor_per_cm3": {"300 K": 1e+21, "600 K": 6e+20, "900 K": 6e+20}, "seebeck_coefficient_at_that_power_factor_microvolt_per_K": {"300 K": -48, "600 K": -106, "900 K": -140}, "with_a_coefficient_of_at_least_100_microvolt_per_K": {"highest_power_factor_over_relaxation_time_1e10_W_per_m_K2_s": {"300 K": 7.7}, "doping_at_that_power_factor_per_cm3": {"300 K": 2e+20}, "seebeck_coefficient_at_that_power_factor_microvolt_per_K": {"300 K": -101}}, "gap_of_these_bands_eV": 2.63}, "structure": {"cell": {"a": 8.13, "b": 11.184, "c": 3.828}, "sites": [["Ca", "4e", 0.25, 0.25, 0], ["Hf", "2c", 0.5, 0, 0.5], ["S", "4g", 0.286, 0, 0], ["S", "4j", 0, 0.2713, 0.5]], "relaxed_in": "r²SCAN", "starting_structure": "a guess, made by putting other elements into another crystal's structure, and relaxing or resizing it with learned potentials"}, "ground_state": {"method": "r²SCAN", "program": "dft", "energy_above_hull_meV_per_atom": 4, "magnetic_order": "none"}, "notes_on_the_results": {"notes": ["The bands are r²SCAN's, corrected by a fit to HSE06's own levels at 44 k-points. Near the edges the fit misses a point that is left out of it by about 2 meV, on average.", "The bands have a gap of 2.63 eV, against a gap of 2.06 eV in r²SCAN with spin–orbit coupling.", "Within 0.3 eV of their bottom, the conduction bands have minima at Γ (one valley) and at the zone-boundary point k = (0, 1, 0.5) (one valley, 0.09 eV higher). Here k is in the reciprocal axes of the conventional cell. Valleys with a barrier of under 15 meV between them count as one.", "The highest power factor is sought among the dopings of 10¹⁷ to 10²¹ per cm³ that give the coefficient the carriers' own sign, and leave the Fermi level within 0.5 eV of the gap. At 300 K its coefficient is under 100 μV/K in size, so the carriers' own conduction of heat would leave a poor thermoelectric."]}, "run_times": {"this_property": ["r²SCAN+SOC single point with band energies, 3 runs (7 atoms, 54 k-points): from 11 s (bands at 48 k-points) to 25 s (bands at 114 k-points) on 16 vCPUs (AMD EPYC), summing to 47 s.", "r²SCAN+SOC single point with band energies, 2 runs (7 atoms, 54 k-points): 8 s (bands at 12 k-points) and 12 s (bands at 5 k-points) on 4 vCPUs (AMD EPYC).", "Gaussian-process model of a hybrid's correction to the bands, 3 runs: 1 to 2 s each on 4 vCPUs (AMD EPYC), summing to 4 s.", "HSE06+SOC single point with band energies, 2 runs (7 atoms, 45 k-points, light settings): 45 s (bands at 18 k-points) and 61 s (bands at 14 k-points) on 16 vCPUs (AMD EPYC).", "BoltzTraP2, band interpolation and Boltzmann transport (7 atoms, 7 bands, 171 irreducible k-points): 5 s on 4 vCPUs (AMD EPYC).", "BoltzTraP2, band interpolation and search for valleys (7 atoms, 7 bands, 171 irreducible k-points): 3 s on 4 vCPUs (AMD EPYC).", "Together these used 43 vCPU-minutes."]}}